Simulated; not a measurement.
{"formula": "LaSc3S6", "space_group": "P2_1/m", "property": "effective masses", "method": {"name": "r²SCAN without spin–orbit coupling or phonons, as the bare bands' conductivity masses, averaged over each edge's carriers at 300 K", "program": "The DFT code and BoltzTraP2 26.3.1", "known_error": "In our tests against HSE06 with spin–orbit coupling, r²SCAN's mean masses were 8% off for the electrons of 12 semiconductors and 13% off for the holes of nine, which were mostly too light."}, "notes": ["A carrier's mass is the harmonic mean over directions.", "The distance to the next band is the least at one k-point, among the states within 0.1 eV of the edge."], "structure": {"cell": {"a": 10.72, "b": 3.838, "c": 10.926, "beta": 109.42}, "sites": [["La", "2e", 0.0553, 0.25, 0.2008], ["Sc", "2e", 0.1612, 0.25, 0.5912], ["Sc", "2e", 0.4513, 0.25, 0.3364], ["Sc", "2e", 0.6766, 0.25, 0.9986], ["S", "2e", 0.1286, 0.25, 0.9649], ["S", "2e", 0.3892, 0.25, 0.5536], ["S", "2e", 0.477, 0.25, 0.1117], ["S", "2e", 0.7189, 0.25, 0.7654], ["S", "2e", 0.7952, 0.25, 0.252], ["S", "2e", 0.9189, 0.25, 0.5847]], "relaxed_in": "r²SCAN", "starting_structure": "a calculated one from the Alexandria database"}, "values": {"electron_mass_mₑ": 0.81, "electron_masses_by_direction_mₑ": {"along b": 0.49, "at 4° from [101]": 0.98, "at 3° from [10−1]": 1.6}, "electron_density_of_states_mass_mₑ": 0.9, "effective_density_of_conduction_states_at_300_K_per_cm3": 2.1e+19, "conduction_bottom_at": "Γ", "distance_to_the_next_conduction_band_eV": 0.54, "hole_mass_mₑ": 0.61, "hole_masses_by_direction_mₑ": {"at 5° from [10−1]": 0.32, "along b": 0.92, "at 6° from [101]": 1.4}, "hole_density_of_states_mass_mₑ": 0.72, "effective_density_of_valence_states_at_300_K_per_cm3": 1.5e+19, "valence_top_at": "Γ", "distance_to_the_next_valence_band_eV": 0.37}, "ground_state": {"method": "r²SCAN", "program": "dft", "energy_above_hull_meV_per_atom": 32, "magnetic_order": "none"}, "notes_on_the_results": {"notes": ["The remaining notes are on the crystal's structure and ground state.", "At its size, the gap in r²SCAN is typically 20 to 40% too narrow, by our tests, and can be under half the real one."]}, "run_times": {"this_property": ["r²SCAN single point with band energies, 6 runs (20 atoms, 56 k-points): from 21 s (bands at 44 k-points) to 35 s (bands at 320 k-points) on 16 vCPUs (AMD EPYC), summing to 2.8 min.", "BoltzTraP2, band interpolation and Boltzmann transport (20 atoms, 4 bands, 505 irreducible k-points): 18 s on 4 vCPUs (AMD EPYC).", "Together these used 45 vCPU-minutes."]}}